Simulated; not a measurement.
{"formula": "Ti2Ni9Al", "space_group": "P4/mmm", "property": "electron–phonon coupling and superconductivity", "method": {"name": "An attempt at harmonic phonons and their coupling to the electrons by linear response in r²SCAN, without spin–orbit coupling, and then at the isotropic Eliashberg equations, with an assumed μ* of 0.13, the conventional value (arXiv:cond-mat/9604124), which we take at the phonons' root mean square energy", "program": "dft", "known_error": "In our tests on 39 superconductors it gave 0.3 to 5.5 times the measured transition temperature, and typically 1.3 times, on 20 its λ was typically 1.5 times the value inferred from experiment, and a few metals that hardly superconduct, or don't, got transitions of up to 12 K."}, "notes": ["The DFT code relaxed the crystal again in r²SCAN, where its volume is the same. Linear response gave its harmonic phonons and their coupling to the electrons, on a mesh that stands for a supercell 14 Å wide. The electrons' smearing of 0.4 eV, with which the phonons were calculated, can hide a weak charge-density wave. For the sums over the Fermi surface, the phonons and their coupling were interpolated onto a much denser mesh.", "With an eighth of the points on the mesh for the Fermi surface, λ comes out within 1%. The full mesh's density of states is within 3% of the converged one. The phonons' own mesh wasn't refined. At q = (0, 0, 0.5), q = (0.5, 0, 0.5) and q = (0.5, 0.5, 0.5) in the reciprocal axes of the cell that is given, where a distortion would double the primitive cell, the phonons are merely interpolated, so an instability there could be missed."], "caution": "Some of these results are doubtful; see the notes after them.", "values": {"electron_phonon_coupling_lambda": null, "superconducting_temperature_K": null}, "structure": {"cell": {"a": 3.561, "c": 10.622}, "sites": [["Ti", "2g", 0, 0, 0.3296], ["Ni", "1c", 0.5, 0.5, 0], ["Ni", "2e", 0, 0.5, 0.5], ["Ni", "2h", 0.5, 0.5, 0.3318], ["Ni", "4i", 0, 0.5, 0.1641], ["Al", "1a", 0, 0, 0]], "relaxed_in": "r²SCAN", "starting_structure": "a calculated one from the Alexandria database"}, "ground_state": {"method": "r²SCAN", "program": "dft", "energy_above_hull_meV_per_atom": 1, "magnetic_order": "ferromagnetic", "kind_of_order_is_decided_in_this_method": false}, "notes_on_the_results": {"notes": ["No value is given. The ground state has moments, which a run in PBEsol didn't keep, and this calculation is of the crystal without them.", "The run's numbers follow all the same. They may be far off.", "Coupling: λ = 0.12, with 0.65 states per eV per atom at r²SCAN's Fermi level. The phonons that couple have a logarithmic mean of 19.8 meV and a root mean square of 25.1 meV, so λ⟨ω²⟩ = 75 meV². That product goes inversely as the mass of the atoms that move, so it weighs light atoms most, and compares the strength of scattering only between crystals of like masses. The highest phonon is 43.1 meV.", "Phonons under 23.8 meV give half of λ. By wavevector, the 23% of the zone that couples most strongly gives half. The three lowest of the 36 branches give 30%. By the atoms that move, Ti gives 0.02, Ni gives 0.09 and Al gives 0.01.", "Transition: the isotropic Eliashberg equations give none down to 0.1 K with an assumed repulsion of μ* = 0.13, or even 0.10.", "The coupling makes the electrons 1 + λ = 1.12 times as heavy, and with that their heat capacity over the temperature is γ = 20.52 mJ/(mol K²) per formula unit. The bands alone give a plasma energy of E = 2.5 eV and a Fermi speed of v = 0.21 × 10⁶ m/s, in the mean over directions. With no isotropic transition, no gap, penetration depth or coherence length is given.", "The remaining notes are on the crystal's structure and ground state.", "The magnetic order is undecided, since the lowest states are too close to rank with confidence. DFT often gives a metal weak moments that the real one lacks, so this one's may not be real."]}, "run_times": {"this_property": ["r²SCAN single point, 2 runs (12 atoms): 5 s (100 k-points) and 16 s (726 k-points) on 4 vCPUs (Intel Xeon).", "r²SCAN relaxation (12 atoms, 288 k-points, 5 steps): 15 s on 16 vCPUs (Intel Xeon).", "r²SCAN DFPT electron–phonon coupling with its ground state, Boltzmann resistivity and Eliashberg equations (12 atoms, 128 k-points, 16-point q-mesh, 3,456-point fine k- and q-mesh): 36 min on 60 vCPUs (Intel Xeon).", "Together these used 36 vCPU-hours."]}}